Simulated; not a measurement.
{"formula": "Sb2SeS2", "space_group": "R-3m", "property": "Mössbauer parameters", "of": {"nucleus": "121Sb"}, "method": {"name": "r²SCAN+rVV10", "program": "dft", "known_error": "In our tests its isomer shifts missed 16 measured ones by 0.5 mm/s on average, and its quadrupole couplings missed 83 measured ones of various elements, three of them Sb's, by 10% in the median."}, "notes": ["The parameters are for atoms at rest. Velocities are for the γ ray of 37.13 keV. The coupling is eQVzz, for the ground level's tabulated quadrupole moment Q of −543 mb (Stone, IAEA, INDC(NDS)-0833, 2021).", "The isomer shift is against InSb, from the density at the nucleus by a straight line that is fitted to the measured shifts of 16 sites. In our tests that line put InSb itself at +0.47 mm/s, and not at zero. How well it ranks similar crystals hasn't been tested.", "Spin–orbit coupling is left out, which can move the gradients at and beside Sb. In our tests it moved some heavy elements' by next to nothing, and Bi's in Bi₂Se₃ by over half.", "The remaining notes are on the crystal's structure and ground state.", "Without spin–orbit coupling, a narrow gap in r²SCAN+rVV10 of a compound of Sb, Te, Hg or Tl can be too wide as well as too narrow.", "With spin–orbit coupling a gap in r²SCAN+rVV10 is usually too narrow, so it needn't be nearer the real one than the gap without."], "values": {"sites": {"Sb": {"isomer_shift_mm_per_s": -7.69, "quadrupole_coupling_mm_per_s": 0.28, "Vzz_1e21_V_per_m2": -0.64, "asymmetry": 0, "Vzz_axis": "along c"}}}, "structure": {"cell": {"a": 3.938, "c": 28.288}, "sites": [["Sb", "6c", 0, 0, 0.4013], ["Se", "3a", 0, 0, 0], ["S", "6c", 0, 0, 0.2158]], "relaxed_in": "r²SCAN+rVV10", "starting_structure": "a calculated one from the Open Quantum Materials Database"}, "ground_state": {"method": "r²SCAN+rVV10", "program": "dft", "energy_above_hull_meV_per_atom": 76, "magnetic_order": "none"}, "notes_on_the_results": {"notes": ["By Löwdin's projections, Sb's valence shell holds 1.93 s and 2.37 p electrons, of which the p orbital along the axis of Vzz holds 0.79 electrons, and the two across it 0.79 each on average. These counts move charge from anions to cations, so they compare only between sites with like neighbours, and to about 0.03 electron. In our tests an imbalance of under 0.2 electron followed the gradient poorly. In a few test crystals an s electron was worth about −19 mm/s of shift, and a p electron +1."]}, "run_times": {"this_property": ["r²SCAN+rVV10 single point with electric field gradients (5 atoms, 392 k-points): 7 s on 4 vCPUs (AMD EPYC).", "r²SCAN+rVV10 single point (5 atoms, 392 k-points): 7 s on 4 vCPUs (AMD EPYC).", "Together these used 56 vCPU-seconds."]}}